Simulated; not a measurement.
{"formula": "NbCrP", "space_group": "Pnma", "property": "vacancy", "of": {"defect": "Cr vacancy", "charge": 0}, "method": {"name": "r²SCAN supercell, relaxed in a fixed cell", "program": "dft", "known_error": "In 25 pure metals the vacancy's energy was 0.3 eV from the measured one on average and up to 1.1 eV off; no alloy or metallic compound was checked, and of magnetic compounds only two oxides, whose O vacancies were 0.3 and 0.9 eV too high."}, "notes": ["It is in a ferromagnetic supercell of 48 atoms that repeats every 9.4 Å.", "In the compound the chemical potential of Cr is at most its element's, and wherever it is lower, the vacancy costs less by as much.", "The remaining notes are on the crystal's structure and ground state.", "r²SCAN can give a metal moments that are too large, or that the real one lacks, and can choose the wrong order."], "values": {"formation_energy_with_its_atom_put_in_its_element_eV": 1.0, "the_same_with_no_atom_moved_eV": 1.08, "element_as": "antiferromagnetic bcc Cr (space group Im-3m)", "change_of_net_moment_muB": -2.8}, "structure": {"cell": {"a": 6.272, "b": 3.529, "c": 7.395}, "sites": [["Nb", "4c", 0.0303, 0.25, 0.1733], ["Cr", "4c", 0.1429, 0.25, 0.5619], ["P", "4c", 0.2693, 0.25, 0.8702]], "relaxed_in": "r²SCAN", "starting_structure": "a calculated one from the Materials Project"}, "ground_state": {"method": "r²SCAN", "program": "dft", "energy_above_hull_meV_per_atom": 0, "magnetic_order": "ferromagnetic"}, "notes_on_the_results": {"notes": ["Relaxing moves the nearest atoms: 4 P by 0.04 Å inwards on average; 2 Cr by 0.03 Å inwards.", "A learned potential (PET-OMat) gave DFT its first guess, and found no other low minimum by pushing the atoms around this vacancy."]}, "run_times": {"this_property": ["The learned potential PET-OMat, relaxations of a supercell with a vacancy (47 atoms, 1 defect position): 22 s on 16 vCPUs (AMD EPYC).", "r²SCAN relaxation in a fixed cell, 2 runs (3×3×3 k-mesh, spin-polarised): 56 s (48 atoms, 4 steps) and 72 s (47 atoms, 5 steps) on 16 vCPUs (AMD EPYC).", "r²SCAN single point, 3 runs (spin-polarised): from 22 s (12 atoms, 864 k-points) to 4.5 min (47 atoms, 6×6×6 k-mesh) on 16 vCPUs (AMD EPYC), summing to 5.6 min.", "r²SCAN single point (12 atoms, 108 k-points, spin-polarised): 14 s on 4 vCPUs (AMD EPYC).", "Together these used 2.2 vCPU-hours.", "Its runs, timed or not, include those on the perfect crystal, but not any shared ones behind its element's energy."]}}